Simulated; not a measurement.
{"formula": "V2C", "space_group": "Pbcn", "property": "surface energy and work function", "of": {"face": "(0 1 0)", "termination": "V2C, with V2C at 1.37 Å beneath it as cut"}, "method": {"name": "r²SCAN on a slab", "program": "dft", "known_error": "In our r²SCAN tests, work functions were 0.2 eV too low on average and up to 0.7 (37 faces of 16 crystals), and five elements' mean surface energies within 21% of measurement; compounds' are untested."}, "notes": ["The surface stress is rough: in our test on one face of a metal, it went from 0.8 to 1.9 N/m with the mesh and the thickness.", "The cut breaks 53.2 V–V (2.83 to 2.93 Å) and 17.7 V–C (2.04 Å) bonds per nm², for the two new faces together.", "The slab is bare and stoichiometric. A learned potential (PET-OMat) chose its cut and starting positions, from which r²SCAN relaxed it. A reconstruction may have been missed, and no other thickness was tried.", "The remaining notes are on the crystal's structure and ground state.", "A real form can lie above another if it is made at high pressure or temperature. DFT can also misrank two forms, as r²SCAN puts rutile above anatase, and hcp Co above bcc."], "caution": "The crystal's structure or ground state is in some doubt; see the notes after the results.", "structure": {"cell": {"a": 4.511, "b": 5.738, "c": 5.002}, "sites": [["V", "8d", 0.2427, 0.1169, 0.0758], ["C", "4c", 0, 0.3746, 0.25]], "relaxed_in": "r²SCAN", "starting_structure": "a measured one from the Crystallography Open Database", "slab": {"atoms": 24, "thickness_A": 11.5, "surface_cell": {"a": 4.51, "b": 5.0, "gamma": 90.0}}}, "values": {"surface_energy_J_per_m2": 3.58, "work_function_eV": 3.56, "tensile_surface_stress_averaged_over_directions_N_per_m": 1.0, "outer_atoms_move_out_from_slab_middle_A": {"V": -0.07, "C": -0.1}}, "ground_state": {"method": "r²SCAN", "program": "dft", "energy_above_hull_meV_per_atom": 9, "magnetic_order": "none"}, "notes_on_the_results": {"notes": ["Another cut of this face gives 3.52 J/m².", "The remaining notes are on the crystal's structure and ground state.", "The crystal lies 9 meV per atom above another structure of this formula, one built by analogy with a form of Nb₂C, in space group Pnma."]}, "run_times": {"this_property": ["The learned potential PET-OMat, first guess at the structure, which DFT may not use (12 atoms): 10 s on 4 vCPUs (AMD EPYC).", "The learned potential PET-OMat, screening and relaxations of candidate slabs, 3 runs (at most 112 atoms): from 56 s (1 face) to 4.4 min (14 faces) on 16 vCPUs, summing to 6.3 min.", "r²SCAN relaxation in a fixed cell, 4 runs (cell with vacuum): from 27 s (24 atoms, 64 k-points, 6 steps) to 76 s (48 atoms, 30 k-points, 6 steps) on 16 vCPUs (AMD EPYC), summing to 2.9 min.", "r²SCAN single point, 7 runs: from 11 s (12 atoms, 1,584 k-points) to 65 s (48 atoms, 72 k-points, cell with vacuum) on 16 vCPUs, summing to 4.1 min.", "Together these used 3.5 vCPU-hours.", "These runs were for 4 cuts of its faces together."]}}